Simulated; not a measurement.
{"formula": "CsRbPbF6", "space_group": "P312", "property": "refractive index and optical absorption", "method": {"name": "r²SCAN by independent particles, moved to HSE06's gap, without excitons, local fields, phonons or spin–orbit coupling", "program": "dft", "known_error": "In our tests on 54 crystals with direct gaps over 1.2 eV, it missed the refractive index measured below the gap by 3% on average, while Abbe numbers were about a quarter too high, and absorption near the edge was often only half the measured."}, "notes": ["If p, d or f levels of Pb form a band edge, spin–orbit coupling mixes them, which can brighten a weak or forbidden transition, though not one that parity forbids.", "The onsets rest on HSE06's gap, which is too narrow in such halides, and leave out excitons, which lower a real edge and so take back part of that error. In our tests on five, that gap lay from 1.5 eV under the measured edge of absorption to 0.3 above it.", "Coordinates of k are in the reciprocal axes of the conventional cell.", "The remaining notes are on the crystal's structure and ground state.", "The gap of a halide in r²SCAN is typically 25 to 35% too narrow, by our tests."], "values": {"refractive_index_at_long_wavelengths": 1.42, "electronic_permittivity": 2.03, "refractive_index_at_589_nm": 1.44, "refractive_index_at_589_nm_by_polarisation": {"across c": 1.44, "along c": 1.43}, "birefringence_at_long_wavelengths": 0.014, "birefringence_at_589_nm": 0.015, "abbe_number": 52, "onset_of_direct_absorption_at_1_per_μm_eV": 6.17, "onset_above_band_gap_eV": 0.33, "onset_of_direct_absorption_at_10_per_μm_eV": 6.34, "direct_absorption_at_589_nm_per_μm": 0, "efficiency_of_an_ideal_solar_cell_0.5_μm_thick_by_direct_absorption_percent": 0.0}, "structure": {"cell": {"a": 6.724, "c": 5.626}, "sites": [["Cs", "1a", 0, 0, 0], ["Rb", "1d", "1/3", "2/3", 0.5], ["Pb", "1f", "2/3", "1/3", 0.5], ["F", "6l", 0.4098, 0.0753, 0.7053]], "relaxed_in": "r²SCAN", "starting_structure": "a calculated one from the Alexandria database"}, "ground_state": {"method": "r²SCAN", "program": "dft", "energy_above_hull_meV_per_atom": 53, "magnetic_order": "none"}, "notes_on_the_results": {"notes": ["Every transition is moved up by 1.23 eV, which makes the least direct gap 5.86 eV, as in HSE06. The band gap in HSE06 is 5.84 eV, and without phonons nothing is absorbed between the two.", "The transition across r²SCAN's least direct gap, at a point near k = (0, 0, 0.03), is weak: its Kane energy 2|p|²/m is 0.07 eV, as a mean over polarisations (0.10 across c and 0.02 along c). That is summed over the 3 transitions within about 0.03 eV of the lowest. The first transition at that point whose mean Kane energy is 1 eV or more lies 0.48 eV higher.", "Direct absorption that is under 1 per μm, but can still matter in a thick piece, begins at the least direct gap of 5.86 eV.", "The polarisations' onsets lie close together: their spread, from where one reaches 1 per μm to where all do, is 0.01 eV.", "Up to 13 eV, the mean ε₂, smoothed by 0.1 eV, has 5 peaks, of which the lowest in energy and the most prominent are 2.1 at 6.7 eV, 4.6 at 8.3 eV, 0.50 at 10.2 eV and 1.5 at 12.1 eV."]}, "run_times": {"this_property": ["HSE06 single point with band energies (9 atoms, 36 k-points, bands at 5 k-points): 29 s on 16 vCPUs (Intel Xeon).", "r²SCAN single point with independent-particle optics (9 atoms, 96 k-points, 78 bands, k·p interpolation between the k-points): 53 s on 4 vCPUs (Intel Xeon).", "r²SCAN single point with independent-particle optics (9 atoms, 96 k-points, 1 k-point for the optics, 24 empty bands): 20 s on 4 vCPUs (Intel Xeon).", "Together these used 13 vCPU-minutes."]}}